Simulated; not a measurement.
{"formula": "BaNiAs2", "space_group": "Fmm2", "property": "orbital make-up of the electronic states", "method": {"name": "r²SCAN, with Löwdin's projections of the states", "program": "our DFT code", "known_error": "In our tests on 61 crystals, our DFT code and VASP agreed within 0.05 eV on a centre and 1 point on a share nine times in ten, but another choice of orbitals often changes a share by 10 to 60% of itself, and typically moves a centre by 0.1 eV, or by 0.3 for an early metal's d and 0.7 for a metal's p."}, "notes": ["Our DFT code projects the states on free atoms' orbitals, made orthogonal by Löwdin's method, and our own script averages over energy, so counts and shares are approximate.", "A shell's centre is the mean energy of the middle 80% of its filled states, over all its element's atoms, and its marks are the means around their 10% and 90% points. Its count includes its share of the bonds, so a formally empty shell has one too.", "Energies are from the Fermi level, and states are counted down to −12 eV, or −17 for Ba 5p, As 4s and As 4p. A shell may have gaps between its marks, so its centre is a mean and needn't be a level. Weight in a distant band can pull a mark far out, and the centre too.", "Densities of states are of both spins, and are converged to about 5%, except beside narrow peaks and in dips. Those at the Fermi level are averaged over about 0.1 eV, so beside a steep edge they take in its tail.", "The rest of the states lies in shells that aren't named, such as most elements' outer s, or in no orbital, as between the atoms. Most metals' empty p shells aren't projected on, so their neighbours' counts and shares take in part of that weight.", "The empty d shell of Ba is projected on for the shares, and not for the counts.", "The d shell of Ba is wide enough to take in part of the neighbours' states, so its weight at the Fermi level can be too high.", "These states are calculated without spin–orbit coupling, which would split Ba 5p."], "caution": "The crystal's structure or ground state is in some doubt; see the notes after the results.", "structure": {"cell": {"a": 5.953, "b": 22.293, "c": 5.715}, "sites": [["Ba", "8c", 0, 0.1179, 0], ["Ni", "8b", 0.25, 0.25, 0.2487], ["As", "8c", 0, 0.2, 0.4986], ["As", "8d", 0.2075, 0, 0.2846]], "relaxed_in": "r²SCAN", "starting_structure": "a calculated one from the Alexandria database"}, "values": {"filled_shells": {"Ba 5p": {"electrons_per_atom": 6.0, "centre_eV": -13.59, "lower_mark_eV": -14.0, "upper_mark_eV": -12.5}, "Ni 3d": {"electrons_per_atom": 8.9, "centre_eV": -2.15, "lower_mark_eV": -3.8, "upper_mark_eV": -0.8}, "As 4s": {"electrons_per_atom": 1.8, "centre_eV": -10.92, "lower_mark_eV": -12.9, "upper_mark_eV": -6.7}, "As 4p": {"electrons_per_atom": 4.0, "centre_eV": -3.07, "lower_mark_eV": -6.1, "upper_mark_eV": -0.7}}, "states_at_the_fermi_level_per_eV_per_atom": 0.5, "mean_states_per_eV_per_atom_in_ranges_from_the_fermi_level": {"−1.5 to 0 eV": 0.67, "−0.3 to 0 eV": 0.58, "0 to 0.3 eV": 0.51, "0 to 1.5 eV": 0.4}, "shares_at_the_fermi_level_percent": {"Ni 3d": 43, "As 4p": 34, "Ba 5d": 16, "As 4s": 1, "the rest": 6}, "states_at_the_fermi_level_per_eV_per_atom_of_its_element": {"Ba 5d": 0.32, "Ni 3d": 0.87, "As 4s": 0.012, "As 4p": 0.34}}, "ground_state": {"method": "r²SCAN", "program": "our DFT code", "energy_above_hull_meV_per_atom": 54, "magnetic_order": "none"}, "notes_on_the_results": {"notes": ["Within 1.5 eV of the Fermi level the density of states, per eV and atom and averaged over about 0.1 eV, is highest (0.81) at −0.75 eV. Within 1.5 eV of the Fermi level it is lowest (0.22) at the upper end of that range.", "The remaining notes are on the crystal's structure and ground state.", "Another structure of this formula, one built by analogy with a form of BaPdAs₂, in space group Cmcm, lies 21 meV per atom below the crystal."]}, "run_times": {"this_property": ["Our DFT code, r²SCAN single point with density of states, 2 runs (8 atoms, 9×9×9 k-mesh, 16×16×16 k-mesh for the density of states): 65 to 77 s each on 16 vCPUs (AMD EPYC).", "Of these, the runs added for the analysis of the shells (methods run: r²SCAN) used 17 vCPU-minutes.", "Of these, the runs added for the analysis of the Fermi level (methods run: r²SCAN) used 21 vCPU-minutes.", "A calculation may also rest on runs that weren't added for it."]}}